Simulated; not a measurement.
{"formula": "LaCuO2", "space_group": "R-3m", "property": "the optical frequencies, with the atoms that move in each", "method": {"name": "lattice dynamics at Γ, starting from the crystal as relaxed in PBE0", "program": "our DFT code", "run_in": "PBE0", "as_run": ["Our DFT code calculated the vibrations at Γ by perturbation theory in PBE0, for the relaxed crystal."], "in_general": "The harmonic frequencies at the zone centre of the primitive cell are calculated in the ground state's own method and magnetic order, for a metal or an insulator. They leave out the longitudinal shift, anharmonicity and the rest of the zone, so they can't show that a crystal is stable. Against 15 or more crystals' measurements, r²SCAN's and HSE06's highest frequency was typically 2 or 3% off, more if soft. Our DFT code gives the force constants, or VASP the forces on displaced atoms, from which our own scripts take them. The scripts impose the crystal's symmetry and the acoustic sum rule, and find the modes."}, "notes": ["Our DFT code calculated the vibrations at Γ by perturbation theory in PBE0, for the relaxed crystal."], "structure": {"cell": {"a": 3.836, "c": 17.026}, "sites": [["La", "3a", 0, 0, 0], ["Cu", "3b", 0, 0, 0.5], ["O", "6c", 0, 0, 0.3938]], "relaxed_in": "PBE0", "starting_structure": "a measured one from the Crystallography Open Database"}, "values": {"lowest_optical_vibration_at_Γ_in_cm⁻¹": 116, "highest_vibration_at_Γ_without_the_longitudinal_shift_in_cm⁻¹": 644}, "notes_on_the_results": {"notes": ["Optical vibrations at Γ in cm⁻¹, each with the element that has the largest share of its kinetic energy: 116 (×2, 66% Cu), 204 (44% Cu), 281 (×2, 86% O), 306 (×2, 100% O), 608 (71% O), 644 (100% O). In a polar crystal these are the transverse frequencies.", "Each element's frequency in cm⁻¹, if one of its atoms moved in every primitive cell, all in step, with the other atoms held, as a root mean square over sites and directions: La 113, Cu 227 and O 410. That leaves out the forces between an atom and its own copies, the nearest 3.8 Å away, so an atom that moved alone could be far faster. The root mean square of all the frequencies at Γ, with the three acoustic ones as zero, is 316 cm⁻¹."]}, "run_times": {"this_calculation": ["Our DFT code, PBE0 DFPT Γ-point phonons with their ground state (4 atoms, 196 k-points): 3.1 min on 16 vCPUs (Intel Xeon)."]}}